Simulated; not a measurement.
{"formula": "Lu2ZrO5", "space_group": "Cmcm", "property": "point defect", "of": {"defect": "Cr on Zr's site"}, "method": {"name": "r²SCAN supercell at one k-point, searched from several starting structures in PBEsol, corrected for its size, and set against HSE06's band edges", "program": "VASP 6.6.1, with our DFT code for the band edges and the permittivity, and pydefect 0.10.1 for the correction", "known_error": "Twenty-nine levels of Ti to Cu, nearly all in tetrahedral semiconductors, were 0.2 eV from measured ones on average, but both in gaps of over 3.5 eV were 0.8 too high; formation energies were 0.5 eV off for Schottky and Frenkel pairs, nearly all in halides, and a like calculation of neutral oxygen vacancies was 0.8 eV off."}, "notes": ["Charges from +2 to −4 were calculated, in a supercell of 80 atoms whose images lie 10.8 Å apart. There, at one mean-value k-point, away from Γ, VASP relaxed 45 defect structures with PBEsol, and then, with r²SCAN, the best at each charge that the defect held. A relaxation stops, often at its first step in the second functional, once it is predicted to gain under 4 meV more in the first or 8 meV in the second, and that gain is counted. One that runs out of steps may have up to 50 meV left. The size correction (after Kumagai and Oba) uses a static permittivity of 9.3 to 15.4 by axis.", "Only the nearest neighbours are listed, so longer bonds may be left out.", "The remaining notes are on the crystal's structure and ground state.", "The gap in r²SCAN is typically 20 to 30% too narrow, by our tests."], "caution": "Some of these results are doubtful; see the notes after them.", "structure": {"cell": {"a": 4.059, "b": 10.937, "c": 10.772}, "sites": [["Lu", "8f", 0, 0.1397, 0.0641], ["Zr", "4c", 0, 0.8201, 0.25], ["O", "4c", 0, 0.2556, 0.25], ["O", "8f", 0, 0.0481, 0.6182], ["O", "8f", 0, 0.2948, 0.5828]], "relaxed_in": "r²SCAN", "starting_structure": "a calculated one, made by putting other elements into a structure from the Materials Project or the Crystallography Open Database and relaxing it with the learned potential PET-OMat"}, "values": {"stable_charges": null, "transition_levels": null, "formation_energy_with_fermi_level_at_valence_band_top_eV": null, "formation_energy_with_fermi_level_in_mid_gap_eV": null}, "ground_state": {"method": "r²SCAN", "program": "our DFT code", "energy_above_hull_meV_per_atom": 37, "magnetic_order": "none"}, "notes_on_the_results": {"notes": ["The band edges are HSE06's, by our DFT code, 5.8 eV apart. Aligned by the mean electrostatic potential, HSE06's valence-band top lies 0.92 eV below r²SCAN's, and its conduction-band bottom 0.33 eV above r²SCAN's, whose gap is 4.55 eV with the supercell's settings. Unless it is said below, a deep level stays put while those edges move, so its depth changes by that edge's shift.", "The defect's levels aren't settled, since at a charge of −2 a run didn't finish or didn't settle.", "The study goes on without counting those runs of the defect, so none of the numbers below is settled. r²SCAN also puts Lu's 4f levels so high that they would take a hole that belongs elsewhere. As the Fermi level rises through the gap, the defect's charge goes from +2 to +1, then 0, then −1. (+2/+1) lies 0.90 eV above the valence-band top and 4.90 eV below the conduction-band bottom. (+1/0) lies 1.44 eV above the valence-band top and 4.36 eV below the conduction-band bottom. (0/−1) lies 2.44 eV above the valence-band top and 3.36 eV below the conduction-band bottom.", "At a charge of +2, it has 6 O at 1.70 to 2.32 Å, where Zr had 6 O at 2.02 to 2.20 Å. At a charge of +1, with one unpaired electron and 84% of the atoms' spin on one Cr, it has 6 O at 1.78 to 2.19 Å, where Zr had 6 O at 2.02 to 2.20 Å. At a charge of 0, with two unpaired electrons and 95% of the atoms' spin on one Cr, it has 6 O at 1.85 to 2.12 Å, where Zr had 6 O at 2.02 to 2.20 Å. At a charge of −1, with three unpaired electrons and 98% of the atoms' spin on one Cr, it has 6 O at 1.95 to 2.17 Å, where Zr had 6 O at 2.02 to 2.20 Å.", "Formation energy, not settled: 0.76 eV with the Fermi level in mid-gap (−1.11 eV at the valence-band top and −2.14 eV at the conduction-band bottom), under the conditions of growth that favour the defect most, with chemical potentials, counted from the elements at 0 K, of −4.60 eV for Cr and −9.14 eV for Zr, in equilibrium with O₂ gas at 1000 K and 1 bar, solid Lu₂O₃ from the Materials Project, solid Lu₄Zr₃O₁₂ from the Materials Project and solid LuCrO₃ from the Materials Project. Where the energy is below zero, the defect would form until it had moved the Fermi level. These energies put the crystal 37 meV per atom above its competing phases of other formulas, so it is taken as level with them, which narrows the chemical potentials' range or fixes them.", "At a charge of 0 the defect can capture an electron from the conduction-band bottom, which frees 3.36 eV. Its luminescence isn't settled, since its levels aren't, so these numbers are only for information. The atoms then move, by 1.8 amu^½ Å in mass-weighted distance, and give 0.98 eV to phonons, so the emission peaks at 2.38 eV. Of that relaxation, 0.34 eV is the correction for the cell's size, mostly for the ions' polarisation beyond it. The motion and its forces are only those within the cell. By the forces that set off that motion, the phonons' mean energy is 77 meV, and so the Huang–Rhys factor is 13. That makes the band 0.65 eV wide at half its height in the cold, and 0.68 eV at 300 K. The two states' parabolas cross 1.4 eV up, which is the classical barrier to capture without light. Any error in HSE06's gap passes into these energies.", "At a charge of 0, −2 and −4 at least one starting structure didn't settle, or rearranged the whole cell, and is left out. Where Cr has a partly filled d or f shell, its levels are less sure, since r²SCAN misplaces such a shell. At a charge of −3 a state with three unpaired electrons lay lowest in PBEsol, but had some of its charge in a band. So the one that was kept, with one unpaired electron, may be an excited state, and that charge more stable than it seems."]}, "run_times": {"this_property": ["Our DFT code, r²SCAN single point (16 atoms, 48 k-points): 6 s on 4 vCPUs (AMD EPYC 9R45).", "Our DFT code, HSE06 single point with band energies (16 atoms, 24 k-points, bands at 3 k-points): 78 s on 16 vCPUs (AMD EPYC).", "Our DFT code, r²SCAN single point with band energies (16 atoms, 96 k-points, bands at 4 k-points): 17 s on 4 vCPUs (AMD EPYC).", "Our DFT code, r²SCAN DFPT Γ-point phonons, permittivity and Born charges with their ground state (16 atoms, 48 k-points, further k-points of its own for the field's response): 3.4 min on 4 vCPUs (Intel Xeon Platinum 8488C).", "pydefect, finite-size charge corrections, 40 runs: 2 to 3 s each on 4 vCPUs, summing to 1.8 min.", "Its runs, timed or not, include those on the perfect crystal, and any on an element, but not those behind its hull of competing phases."]}}